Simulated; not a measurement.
{"formula": "CoNi6Sn", "space_group": "P-6m2", "property": "electric field gradients and quadrupole couplings", "method": {"name": "r²SCAN", "program": "our DFT code", "known_error": "In our tests on 74 crystals, none a known magnet or with a U, 83 quadrupole couplings lay typically 10% from the measured ones, but small ones can be far off, and in four salts with nearly degenerate d orbitals Fe's Mössbauer splittings were mostly 1.6 to 3 times too large."}, "notes": ["The gradients are for atoms at rest. Vzz is the tensor's principal value of largest size. A coupling is the size of eQVzz/h, for the isotope's tabulated quadrupole moment Q (Stone, IAEA, INDC(NDS)-0833, 2021). A site's number counts its element's sites in the structure's order.", "Spin–orbit coupling is left out, which can move the gradients at and beside Sn. In our tests it moved some heavy elements' by next to nothing, and Bi's in Bi₂Se₃ by over half.", "The gradients are those of the magnetic state, whose order, uneven filling of the orbitals or slight distortion can give a site a gradient or an asymmetry that the structure's symmetry forbids. Where it makes a site's atoms differ, the largest is given. An NQR line leaves out the hyperfine field of that order, which would split it.", "The remaining notes are on the crystal's structure and ground state.", "r²SCAN puts the magnetic metals Cr, Fe and Co too low in energy beside many of their compounds, so one that has been made can seem unstable, most of all where that element is among its competing phases.", "r²SCAN can give a metal moments that are too large, or that the real one lacks, and can choose the wrong order."], "caution": "Some of these results are doubtful; see the notes after them.", "structure": {"cell": {"a": 5.094, "c": 4.144}, "sites": [["Co", "1a", 0, 0, 0], ["Ni", "3j", 0.5093, 0.4907, 0], ["Ni", "3k", 0.8351, 0.1649, 0.5], ["Sn", "1d", "1/3", "2/3", 0.5]], "relaxed_in": "r²SCAN", "starting_structure": "a calculated one from the Open Quantum Materials Database"}, "values": {"sites": {"Co": {"Vzz_1e21_V_per_m2": -1.25, "asymmetry": 0.0, "Vzz_axis": "along c", "isotope": "59Co", "quadrupole_coupling_size_MHz": 12.7, "highest_NQR_line_MHz": 2.72}, "Ni1": {"Vzz_1e21_V_per_m2": 0.6, "asymmetry": 0.84, "isotope": "61Ni", "quadrupole_coupling_size_MHz": 2.35, "highest_NQR_line_MHz": 1.31}, "Ni2": {"Vzz_1e21_V_per_m2": 1.21, "asymmetry": 0.3, "isotope": "61Ni", "quadrupole_coupling_size_MHz": 4.73, "highest_NQR_line_MHz": 2.4}, "Sn": {"Vzz_1e21_V_per_m2": 1.5, "asymmetry": 0.0}}}, "ground_state": {"method": "r²SCAN", "program": "our DFT code", "energy_above_hull_meV_per_atom": 85, "magnetic_order": "ferromagnetic"}, "notes_on_the_results": {"notes": ["By Löwdin's projections, Co's d orbitals hold 7.65 electrons, and dxy + dx²−y² − (dxz + dyz)/2 − dz² is −0.03, with z along the axis of Vzz. These counts move charge from anions to cations, so they compare only between sites with like neighbours, and to about 0.03 electron. A positive imbalance makes Vzz more positive, but uneven p orbitals, which aren't counted, often outweigh it.", "The gradient at Ni1 and Ni2 is less sure than the known error says. In our repeats of gradients over 0.3 × 10²¹ V/m² that passed our other checks, our DFT code's and VASP's sizes differed by over a quarter at 17 of 48 sites of Ni and 12 of 44 of Ir, against 4% of all others.", "At Ni1, Ni2 and Sn, a coarser mesh of k-points may change the gradient by up to a quarter, or by 0.04 × 10²¹ V/m² where it is small.", "Where the asymmetry is near 1, Vzz's sign and axis say little."]}, "run_times": {"this_property": ["Our DFT code, r²SCAN single point with electric field gradients, 2 runs (8 atoms, spin-polarised): 66 s (2,535 k-points) and 5.0 min (5,120 k-points) on 16 vCPUs.", "Our DFT code, r²SCAN single point (8 atoms, 1,200 k-points, spin-polarised): 3.0 min on 4 vCPUs (Intel Xeon).", "Together these used 1.8 vCPU-hours."]}}